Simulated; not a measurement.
{"formula": "Fr2Ni3Se4", "space_group": "Fmmm", "property": "spin–orbit splittings at the band edges", "method": {"name": "r²SCAN with spin–orbit coupling", "program": "dft", "known_error": "In our tests on 11 semiconductors with no atom heavier than tellurium, r²SCAN's split-off energies were typically 5% under the measured ones (in Carrier and Wei, arXiv:cond-mat/0403409), while its gaps are usually too narrow, and its spin splittings have had only one test against measurement (Sakano et al., arXiv:1205.3005)."}, "notes": ["The bands, and so the gap, were made self-consistent with spin–orbit coupling, with no atom moved.", "The crystal has an inversion, which with time reversal keeps every level twofold, so no band's spins are split.", "Coordinates of k are in the reciprocal axes of the conventional cell.", "The remaining notes are on the crystal's structure and ground state.", "Nearly all the compounds of Fr from which the hull is built are copies of like elements' compounds, so a missing competing phase is likelier than usual."], "caution": "The crystal's structure or ground state is in some doubt; see the notes after the results.", "structure": {"cell": {"a": 6.196, "b": 10.572, "c": 14.85}, "sites": [["Fr", "8i", 0, 0, 0.339], ["Ni", "4a", 0, 0, 0], ["Ni", "8e", 0.25, 0.25, 0], ["Se", "16m", 0, 0.1675, 0.1014]], "relaxed_in": "r²SCAN+rVV10", "starting_structure": "a guess, made by putting other elements into another crystal's structure, with its cell estimated from like compounds, by learned potentials and a fit to DFT's volumes"}, "values": {"r²SCAN_gap_without_the_coupling_eV": 0.86, "r²SCAN_gap_with_the_coupling_eV": 0.86, "valence_top_at": "near k = (0.68, 0, 0)", "conduction_bottom_at": "near k = (0.38, 0.01, 0.99)", "valence_spin_splitting_meV": 0, "valence_spin_splitting_coefficient_α_eV_Å": 0, "conduction_spin_splitting_meV": 0, "conduction_spin_splitting_coefficient_α_eV_Å": 0}, "ground_state": {"method": "r²SCAN+rVV10", "program": "dft", "energy_above_hull_meV_per_atom": 0, "magnetic_order": "none"}, "notes_on_the_results": {"notes": ["Without the coupling, neither edge is a threefold level that lies clear of the other bands, so no split-off energy is given.", "The remaining notes are on the crystal's structure and ground state.", "At its size, the gap in r²SCAN+rVV10 is typically 20 to 40% too narrow, by our tests, and can be under half the real one."]}, "run_times": {"this_property": ["r²SCAN single point, 2 runs (9 atoms): 13 s (45 k-points) and 28 s (192 k-points) on 4 vCPUs.", "r²SCAN single point with band energies (9 atoms, 5×5×5 k-mesh, bands at 122 k-points): 22 s on 16 vCPUs (Intel Xeon).", "r²SCAN single point with band energies, 2 runs (9 atoms, 5×5×5 k-mesh): 13 s (bands at 13 k-points) and 26 s (bands at 33 k-points) on 4 vCPUs (AMD EPYC).", "r²SCAN+SOC single point with band energies (9 atoms, 63 k-points, with a search for the band edges over many further k-points): 5.3 min on 16 vCPUs (Intel Xeon).", "Together these used 97 vCPU-minutes."]}}